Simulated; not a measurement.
{"formula": "LaNbIr2Al", "space_group": "I-4m2", "property": "relaxed structure and formation energy", "method": {"name": "r²SCAN", "program": "dft", "known_error": "On alloys and other crystals with few anions or none in our tests, it missed measured formation enthalpies by 0.05 eV per atom and volumes by 1.5% on average. Its competing phases and elements may have used any of our builds. Put on one zero, their energies agreed within 0.13 meV per atom in nine of ten, but about one magnetic run in fifty ended in another state."}, "notes": ["A learned potential took the relaxation's first steps, and DFT finished it. No distortion of lower symmetry was looked for, except any that an order of spins or orbitals brings, so the crystal may be unstable against one.", "The values with spin–orbit coupling rest on a further run, with no atom moved. All the others leave it out.", "The hull is built from a list of measured and predicted phases of these elements, in the same method. Most of those were relaxed by a learned potential and then loosely by DFT, which in a few left the potential's cell as it was.", "In our tests the cohesive energies of 22 transition metals missed by 0.4 eV per atom on average, and a compound carries its elements' errors in proportion.", "The states at the Fermi level are averaged over about 0.1 eV.", "Our list of phases has no other structure of this formula, so none was compared."], "structure": {"cell": {"a": 4.23, "c": 11.151}, "sites": [["La", "2a", 0, 0, 0], ["Nb", "2c", 0, 0.5, 0.25], ["Ir", "4e", 0, 0, 0.384], ["Al", "2d", 0, 0.5, 0.75]], "relaxed_in": "r²SCAN", "before_relaxation": {"source": "a calculated one from the Alexandria database", "space_group": "I-4m2", "cell": {"a": 4.23, "c": 11.287}, "sites": [["La", "2a", 0, 0, 0], ["Nb", "2c", 0, 0.5, 0.25], ["Ir", "4e", 0, 0, 0.3848], ["Al", "2d", 0, 0.5, 0.75]]}}, "values": {"formation_energy_eV_per_atom": -0.81, "energy_above_hull_meV_per_atom": 9, "cohesive_energy_eV_per_atom": 6.45, "band_gap_eV": 0.0, "states_at_fermi_level_per_eV_per_atom": 1.23, "unenhanced_sommerfeld_coefficient_mJ_per_K2_per_mol_of_atoms": 2.89, "density_g_per_cm3": 10.7, "volume_Å3_per_atom": 19.96, "magnetic_order": "none", "formation_energy_with_spin_orbit_eV_per_atom": -0.816, "band_gap_with_spin_orbit_eV": 0.0, "states_at_fermi_level_with_spin_orbit_per_eV_per_atom": 1.09, "dimensions_of_bonding": 3, "is_polar": false, "nearest_neighbours_Å": {"Ir–Al": 2.59, "Ir–Ir": 2.59, "Nb–Ir": 2.59, "La–Ir": 3.26}, "neighbours": {"La": "8 Ir at 3.26 Å, 4 Nb at 3.50 Å and 4 Al at 3.50 Å", "Nb": "4 Ir at 2.59 Å, 4 Al at 2.99 Å and 4 La at 3.50 Å [distorted cuboctahedron]", "Ir": "1 Ir at 2.59 Å, 2 Nb at 2.59 Å, 2 Al at 2.59 Å and 4 La at 3.26 Å", "Al": "4 Ir at 2.59 Å, 4 Nb at 2.99 Å and 4 La at 3.50 Å [distorted cuboctahedron]"}, "lowest_mixture_of_other_formulas": [{"formula": "La2Ir2Al", "space_group": "C2/c", "share_of_atoms": 0.5, "formation_energy_eV_per_atom": -0.878, "structure_is_from": "Alexandria"}, {"formula": "NbIr3Al2", "space_group": "P4/mmm", "share_of_atoms": 0.3, "formation_energy_eV_per_atom": -0.943, "structure_is_from": "Alexandria"}, {"formula": "Nb3Ir", "space_group": "Pm-3n", "share_of_atoms": 0.2, "formation_energy_eV_per_atom": -0.487, "structure_is_from": "the Materials Project"}], "energy_above_that_mixture_meV_per_atom": 9}, "notes_on_the_results": {"notes": ["The formation energy is relative to double hcp La, bcc Nb, fcc Ir and fcc Al.", "The relaxed crystal is itself among the listed phases, one from Alexandria.", "No lower state came from starting with parallel or opposed spins."]}, "run_times": {"relaxation_and_ground_state": ["The learned potential PET-MAD, first guess at the structure, which DFT may not use (5 atoms): 9 s on 4 vCPUs (Intel Xeon).", "r²SCAN single point, 15 runs: from 7 s (5 atoms, 400 k-points, light settings) to 33 s (10 atoms, 200 k-points, spin-polarised, light settings) on 4 vCPUs (AMD EPYC), summing to 3.9 min.", "r²SCAN single point (10 atoms, 288 k-points, spin-polarised, light settings): 23 s on 16 vCPUs (AMD EPYC).", "r²SCAN relaxation (5 atoms, 400 k-points, 4 steps): 15 s on 4 vCPUs (AMD EPYC).", "r²SCAN single point with band energies (5 atoms, 512 k-points, bands at 187 k-points): 22 s on 4 vCPUs (AMD EPYC).", "r²SCAN single point with density of states (5 atoms, 243 k-points, 1,944-point k-mesh for the density of states): 13 s on 4 vCPUs (AMD EPYC).", "r²SCAN+SOC single point with density of states (5 atoms, 243 k-points, 1,944-point k-mesh for the density of states): 20 s on 16 vCPUs (AMD EPYC).", "Together these used 31 vCPU-minutes."]}}